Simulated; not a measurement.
{"formula": "YAgZn4", "space_group": "P6/mmm", "property": "orbital make-up of the electronic states", "method": {"name": "r²SCAN, with Löwdin's projections of the states", "program": "our DFT code", "known_error": "In our tests on 61 crystals, our DFT code and VASP agreed within 0.05 eV on a centre and 1 point on a share nine times in ten, but another choice of orbitals often changes a share by 10 to 60% of itself, and typically moves a centre by 0.1 eV, or by 0.3 for an early metal's d and 0.7 for a metal's p."}, "notes": ["Our DFT code projects the states on free atoms' orbitals, made orthogonal by Löwdin's method, and our own script averages over energy, so counts and shares are approximate.", "A shell's centre is the mean energy of the middle 80% of its filled states, over all its element's atoms, and its marks are the means around their 10% and 90% points. Its count includes its share of the bonds, so a formally empty shell has one too.", "In our tests against measurement (in arXiv:1505.05245 and arXiv:2007.11150), r²SCAN put the d states of Zn and Cd 1.6 to 3.2 eV too high.", "Energies are from the Fermi level, and states are counted down to −12 eV, or −17 for Y 4d and Zn 3d. A shell may have gaps between its marks, so its centre is a mean and needn't be a level. Weight in a distant band can pull a mark far out, and the centre too.", "Densities of states are of both spins, and are converged to about 5%, except beside narrow peaks and in dips. Those at the Fermi level are averaged over about 0.1 eV, so beside a steep edge they take in its tail.", "The d shell of Y is wide enough to take in part of the neighbours' states, so its weight in the filled states and at the Fermi level can be too high."], "caution": "Some of these results are doubtful; see the notes after them.", "values": {"filled_shells": {"Y 4d": {"electrons_per_atom": 2.8, "centre_eV": -1.95, "lower_mark_eV": -6.1, "upper_mark_eV": -0.2}, "Ag 4d": {"electrons_per_atom": 9.8, "centre_eV": -5.22, "lower_mark_eV": -6.4, "upper_mark_eV": -4.2}, "Zn 3d": {"electrons_per_atom": 10.0, "centre_eV": -7.56, "lower_mark_eV": -8.1, "upper_mark_eV": -7.0}}, "states_at_the_fermi_level_per_eV_per_atom": 0.42, "mean_states_per_eV_per_atom_in_ranges_from_the_fermi_level": {"−1.5 to 0 eV": 0.4, "−0.3 to 0 eV": 0.45, "0 to 0.3 eV": 0.44, "0 to 1.5 eV": 0.36}, "shares_at_the_fermi_level_percent": {"Y 4d": 48, "Ag 4d": 2, "Zn 3d": 1, "the rest": 49}, "states_at_the_fermi_level_per_eV_per_atom_of_its_element": {"Y 4d": 1.2, "Ag 4d": 0.045, "Zn 3d": 0.009}}, "structure": {"cell": {"a": 4.321, "c": 6.511}, "sites": [["Y", "1a", 0, 0, 0], ["Ag", "1b", 0, 0, 0.5], ["Zn", "4h", "1/3", "2/3", 0.2856]], "relaxed_in": "r²SCAN", "starting_structure": "a calculated one from the Alexandria database"}, "ground_state": {"method": "r²SCAN", "program": "our DFT code", "energy_above_hull_meV_per_atom": 46, "magnetic_order": "none"}, "notes_on_the_results": {"notes": ["Within 1.5 eV of the Fermi level the density of states, per eV and atom and averaged over about 0.1 eV, is highest (0.47) at +0.25 eV. Within 1.5 eV of the Fermi level it is lowest (0.28) at +0.90 eV.", "The rest of the states lies in shells that aren't named, such as most elements' outer s, or in no orbital, as between the atoms. At the Fermi level it is so large that the named shells are a poor description. Most metals' empty p shells aren't projected on, so their neighbours' counts and shares take in part of that weight."]}, "run_times": {"this_property": ["Our DFT code, r²SCAN single point with density of states (6 atoms, 600 k-points, 3,240-point k-mesh for the density of states): 18 s on 4 vCPUs (AMD EPYC)."]}}